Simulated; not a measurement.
{"formula": "La2CuAu", "space_group": "P2_1/m", "property": "orbital make-up of the electronic states", "method": {"name": "r²SCAN, with Löwdin's projections of the states", "program": "our DFT code", "known_error": "In our tests on 61 crystals, our DFT code and VASP agreed within 0.05 eV on a centre and 1 point on a share nine times in ten, but another choice of orbitals often changes a share by 10 to 60% of itself, and typically moves a centre by 0.1 eV, or by 0.3 for an early metal's d and 0.7 for a metal's p."}, "notes": ["Our DFT code projects the states on free atoms' orbitals, made orthogonal by Löwdin's method, and our own script averages over energy, so counts and shares are approximate.", "A shell's centre is the mean energy of the middle 80% of its filled states, over all its element's atoms, and its marks are the means around their 10% and 90% points. Its count includes its share of the bonds, so a formally empty shell has one too.", "Energies are from the Fermi level, and states are counted down to −12 eV, or −17 for La 5d. A shell may have gaps between its marks, so its centre is a mean and needn't be a level. Weight in a distant band can pull a mark far out, and the centre too.", "Densities of states are of both spins, and are converged to about 5%, except beside narrow peaks and in dips. Those at the Fermi level are averaged over about 0.1 eV, so beside a steep edge they take in its tail.", "The rest of the states lies in shells that aren't named, such as most elements' outer s, or in no orbital, as between the atoms. Most metals' empty p shells aren't projected on, so their neighbours' counts and shares take in part of that weight.", "The d shell of La is wide enough to take in part of the neighbours' states, so its weight in the filled states and at the Fermi level can be too high.", "The f shell of La is empty in the free atom, so its count is mixed in from other states, and its weight in the filled states and at the Fermi level depends much on the projection.", "These states are calculated without spin–orbit coupling, which would split Au 5d."], "values": {"filled_shells": {"La 5d": {"electrons_per_atom": 2.3, "centre_eV": -1.89, "lower_mark_eV": -5.1, "upper_mark_eV": -0.2}, "La 4f": {"electrons_per_atom": 0.2, "centre_eV": -1.83, "lower_mark_eV": -5.2, "upper_mark_eV": -0.1}, "Cu 3d": {"electrons_per_atom": 9.7, "centre_eV": -3.08, "lower_mark_eV": -3.4, "upper_mark_eV": -2.8}, "Au 5d": {"electrons_per_atom": 9.5, "centre_eV": -5.17, "lower_mark_eV": -5.4, "upper_mark_eV": -4.6}}, "states_at_the_fermi_level_per_eV_per_atom": 0.65, "mean_states_per_eV_per_atom_in_ranges_from_the_fermi_level": {"−1.5 to 0 eV": 0.64, "−0.3 to 0 eV": 0.88, "0 to 0.3 eV": 0.69, "0 to 1.5 eV": 1.2}, "shares_at_the_fermi_level_percent": {"La 5d": 68, "La 4f": 7, "Cu 3d": 2, "Au 5d": 2, "the rest": 21}, "states_at_the_fermi_level_per_eV_per_atom_of_its_element": {"La 5d": 0.88, "La 4f": 0.093, "Cu 3d": 0.055, "Au 5d": 0.048}}, "structure": {"cell": {"a": 6.039, "b": 4.703, "c": 7.924, "beta": 109.48}, "sites": [["La", "2e", 0.2236, 0.25, 0.4332], ["La", "2e", 0.2337, 0.25, 0.9317], ["Cu", "2e", 0.6463, 0.25, 0.2896], ["Au", "2e", 0.6601, 0.25, 0.7872]], "relaxed_in": "r²SCAN", "starting_structure": "a calculated one from the Alexandria database"}, "ground_state": {"method": "r²SCAN", "program": "our DFT code", "energy_above_hull_meV_per_atom": 18, "magnetic_order": "none"}, "notes_on_the_results": {"notes": ["Within 1.5 eV of the Fermi level the density of states, per eV and atom and averaged over about 0.1 eV, is highest (1.98) at +1.00 eV. Within 1.5 eV of the Fermi level it is lowest (0.17) at the lower end of that range.", "The remaining notes are on the crystal's structure and ground state.", "Another structure of this formula, one from OQMD in space group Pmn2_1, lies 6 meV per atom below the crystal."]}, "run_times": {"this_property": ["Our DFT code, r²SCAN single point with density of states (8 atoms, 240 k-points, 1,512-point k-mesh for the density of states): 43 s on 16 vCPUs (Intel Xeon)."]}}